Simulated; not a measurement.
{"formula": "Ba3CaTi2O8", "space_group": "P-3m1", "property": "electric field gradients and quadrupole couplings", "method": {"name": "r²SCAN", "program": "dft", "known_error": "In our tests on 74 crystals, 83 quadrupole couplings of various elements lay typically 10% from the measured ones, and within 25% four times in five, though small ones can be far off."}, "notes": ["The gradients are for atoms at rest. Vzz is the tensor's principal value of largest size. A coupling is the size of eQVzz/h, for the isotope's tabulated quadrupole moment Q (Stone, IAEA, INDC(NDS)-0833, 2021). A site's number counts its element's sites in the structure's order.", "The remaining notes are on the crystal's structure and ground state.", "In a wide-gap oxide of Ti, V, Nb, Ta, Mo or W, the gap in r²SCAN is typically 0 to 15% below the measured edge of absorption, by our tests."], "structure": {"cell": {"a": 5.973, "c": 7.56}, "sites": [["Ba", "1a", 0, 0, 0], ["Ba", "2d", "1/3", "2/3", 0.3462], ["Ca", "1b", 0, 0, 0.5], ["Ti", "2d", "1/3", "2/3", 0.79], ["O", "2d", "1/3", "2/3", 0.0252], ["O", "6i", 0.1717, 0.8283, 0.6937]], "relaxed_in": "r²SCAN", "starting_structure": "a calculated one from the Alexandria database"}, "values": {"sites": {"Ba1": {"Vzz_1e21_V_per_m2": -14.9, "asymmetry": 0.0, "isotope": "137Ba", "quadrupole_coupling_size_MHz": 84.8, "highest_NQR_line_MHz": 42.4}, "Ba2": {"Vzz_1e21_V_per_m2": -9.38, "asymmetry": 0.0, "isotope": "137Ba", "quadrupole_coupling_size_MHz": 53.5, "highest_NQR_line_MHz": 26.8}, "Ca": {"Vzz_1e21_V_per_m2": -2.98, "asymmetry": 0.0, "isotope": "43Ca", "quadrupole_coupling_size_MHz": 2.94, "highest_NQR_line_MHz": 0.631}, "Ti": {"Vzz_1e21_V_per_m2": -3.93, "asymmetry": 0.0, "Vzz_axis": "along c (towards a neighbouring O)", "isotope": "49Ti", "quadrupole_coupling_size_MHz": 23.5, "highest_NQR_line_MHz": 5.03}, "O1": {"Vzz_1e21_V_per_m2": -2.03, "asymmetry": 0.0, "isotope": "17O", "quadrupole_coupling_size_MHz": 1.25, "highest_NQR_line_MHz": 0.376}, "O2": {"Vzz_1e21_V_per_m2": -1.46, "asymmetry": 0.41, "isotope": "17O", "quadrupole_coupling_size_MHz": 0.903, "highest_NQR_line_MHz": 0.263}}}, "ground_state": {"method": "r²SCAN", "program": "dft", "energy_above_hull_meV_per_atom": 9, "magnetic_order": "none"}, "run_times": {"this_property": ["r²SCAN single point with electric field gradients (14 atoms, 240 k-points): 16 s on 4 vCPUs (AMD EPYC)."]}}